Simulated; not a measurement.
{"formula": "Cu3NbS4", "space_group": "P-43m", "property": "the band gap in the modified Becke–Johnson potential, a semilocal stand-in for a hybrid", "method": {"name": "the mBJ potential, starting from the crystal as relaxed in r²SCAN", "program": "VASP 6.6.1", "run_in": "mBJ", "in_general": "Tran and Blaha's potential (2009) is made for gaps. It is self-consistent on the ground state's structure and magnetic order, without spin–orbit coupling. In our tests against measured gaps, it erred by 0.2 eV without bias for 29 common s–p semiconductors, where r²SCAN was 0.55 too low. mBJ averaged 0.7 too low for wide-gap insulators, 0.4 for empty d shells and 1.3 for copper(I). Open d shells can be far off. VASP gives the potential and its levels, and our own scripts find the band edges.", "caveats": ["The authors of mBJ fitted its two parameters to the measured band gaps of 23 solids, and this crystal may have been among them."]}, "values": {"band_gap_in_mBJ_in_eV": 1.79, "excess_of_the_least_direct_gap_over_the_band_gap_in_mBJ_in_eV": 0.33}, "structure": {"cell": {"a": 5.485}, "sites": [["Cu", "3c", 0, 0.5, 0.5], ["Nb", "1b", 0.5, 0.5, 0.5], ["S", "4e", 0.2568, 0.2568, 0.2568]], "relaxed_in": "r²SCAN", "starting_structure": "a measured one from the Crystallography Open Database"}, "notes_on_the_results": {"notes": ["Band gap in mBJ, by VASP, on the structure that r²SCAN gave: 1.79 eV, indirect, from R to X. The least direct gap is 2.11 eV, at a point near k = (0.5, 0.5, 0.33). Here k is in the reciprocal axes of the conventional cell.", "The potential's strength c, which follows from the cell's mean of |∇ρ|/ρ, is 1.28. Becke and Johnson's own potential has c = 1.", "Band gap in r²SCAN itself, by our DFT code in the ground state: 1.83 eV, indirect, from R to X."]}, "run_times": {"this_calculation": ["VASP, mBJ ground state and band-edge search (8 atoms, 54 k-points): 83 s on 16 vCPUs (Intel Xeon)."]}}